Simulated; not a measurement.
{"formula": "Mg3Cd", "space_group": "P6_3/mmc", "property": "relaxed structure and ground state", "method": {"name": "rev-vdW-DF2", "program": "VASP 6.6.1", "in_general": "The crystal is relaxed with density functional theory in VASP, a plane-wave PAW code, using rev-vdW-DF2, a nonlocal van der Waals functional, with spin. DFT starts from a learned potential's guess (PET-MAD or PET-OMat) where that lies near the starting structure, and from the starting structure too where the guess goes far. A few collinear magnetic orders are tried wherever a moment survives, and the relaxation keeps the starting symmetry unless such an order lowers it. All this is at 0 K, for perfectly ordered crystals, without zero-point energy, spin–orbit coupling or a Hubbard U. VASP gives the energies, forces and stresses, and our own optimiser moves the atoms and the cell, with the stress corrected for the finite cutoff."}, "values": {"volume_Å3_per_atom": 21.56, "density_g_per_cm3": 3.57, "formation_energy_eV_per_atom": -0.079, "band_gap_eV": 0.0, "magnetic_order": "none"}, "structure": {"cell": {"a": 6.267, "c": 5.073}, "sites": [["Mg", "6h", 0.8321, 0.6642, 0.25], ["Cd", "2c", "1/3", "2/3", 0.25]], "relaxed_in": "rev-vdW-DF2", "starting_structure": "a calculated one from the Materials Project", "before_relaxation": {"space_group": "P6_3/mmc", "cell": {"a": 6.3, "c": 4.947}, "sites": [["Mg", "6h", 0.8325, 0.665, 0.25], ["Cd", "2c", "1/3", "2/3", 0.25]]}}, "notes_on_the_results": {"notes": ["Relaxed Mg₃Cd: space group P6_3/mmc, 8 atoms in the primitive cell, 21.56 Å³ per atom, 3.57 g/cm³", "Neighbours: Mg has 4 Cd (2 at 3.11 and 2 at 3.13 Å) and 8 Mg (2 at 3.11, 4 at 3.12 and 2 at 3.16 Å) [anticuboctahedron]. Cd has 12 Mg (6 at 3.11 and 6 at 3.13 Å) [anticuboctahedron].", "Formation energy: −0.079 eV per atom, from hcp Mg (space group P6_3/mmc) and hcp Cd (space group P6_3/mmc).", "Magnetism: no moments survive from a start with parallel spins.", "Band gap (rev-vdW-DF2): none, so it is a metal. The density of states at the Fermi level, averaged over about 0.1 eV, is 0.33 per eV per atom."]}, "run_times": {"this_calculation": ["VASP, rev-vdW-DF2 single point, 2 runs (8 atoms): 59 s (392 k-points) and 67 s (36 k-points, spin-polarised, light settings) on 16 vCPUs.", "The learned potential PET-OMat, finite-difference Hessian to precondition DFT's relaxation, 2 runs (8 atoms): 7 to 9 s each on 4 vCPUs (AMD EPYC).", "VASP, rev-vdW-DF2 relaxation, 2 runs (8 atoms, 4 steps): 81 s (150 k-points) and 86 s (392 k-points) on 16 vCPUs (AMD EPYC).", "VASP, rev-vdW-DF2 single point with band energies (8 atoms, 392 k-points, bands at 92 k-points): 2.5 min on 16 vCPUs (AMD EPYC).", "Together these used 2.0 vCPU-hours."]}}